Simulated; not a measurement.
{"formula": "Mg2CuSn", "space_group": "P2_1/m", "property": "optical response and colour of a metal", "method": {"name": "r²SCAN", "program": "dft", "known_error": "In our tests on 21 metals, its reflectance near 633 nm missed the measured one by 4 percentage points in the median, but by 19 to 28 in copper, TiN and AuAl₂, and in an earlier test by 38 in VN."}, "notes": ["The spectrum is that of independent particles, without local fields or spin–orbit coupling. The free electrons' damping isn't calculated, but taken as 0.1 eV. The transitions between bands are smeared by 0.1 eV, and their lifetimes, which would smooth peaks and dips, are left out.", "A reflectance is a flat surface's at normal incidence, and the colour is that of its mirror reflection in daylight. They and ε are means over polarisations. The film is free-standing and has that mean ε, and the sunlight is AM1.5G. The sphere is far smaller than the wavelength, and a value for a range is a mean over photon energy.", "r²SCAN puts the filled d bands of Cu too high, so any transitions from them begin too low, in a true metal by some tenths of an eV.", "The lowest plasmon is taken as the first energy at which ε₁ rises through zero with an ε₂ under 2, or under 5 if that zero is sharp. The strongest peak of energy loss can lie far higher. Over 8 eV ε₁ often grazes zero, so the plasmon can be many eV wide, and another zero could have counted. Its energy hasn't been tested against measurement."], "structure": {"cell": {"a": 5.611, "b": 4.368, "c": 6.906, "beta": 112.46}, "sites": [["Mg", "2e", 0.1335, 0.25, 0.4208], ["Mg", "2e", 0.248, 0.25, 0.911], ["Cu", "2e", 0.6178, 0.25, 0.3239], ["Sn", "2e", 0.6791, 0.25, 0.7691]], "relaxed_in": "r²SCAN", "starting_structure": "a calculated one from the Alexandria database"}, "values": {"unscreened_plasma_energy_of_free_electrons_eV": 5.47, "least_unscreened_plasma_energy_over_polarisations_eV": 3.93, "polarisation_of_plasmon_and_onset": "in the direction in which the crystal conducts best", "lowest_plasmon_eV": 12.89, "interband_onset_eV": null, "reflectance_percent": {"450 nm": 65, "550 nm": 64, "633 nm": 64, "650 nm": 64}, "permittivity_at_633_nm": {"ε1": -2.9, "ε2": 26}, "interband_ε2": {"0.5 eV": 67, "0.75 eV": 45, "1 eV": 31, "1.25 eV": 27, "1.5 eV": 24, "2 eV": 26, "3 eV": 17, "5 eV": 3.8}, "plasmonic_quality_−ε1/ε2_at_633_nm": 0.11, "colour_CIELAB": {"L*": 84, "a*": 1, "b*": -1, "C*": 1}, "sunlight_absorbed_by_an_opaque_piece_percent": 32, "daylight_through_a_10_nm_film_percent": 16, "width_of_hyperbolic_range_eV": 0.0, "absorption_of_a_small_sphere_in_water_um2_per_um3": {"400 to 700 nm": 11, "700 to 1350 nm": 4.3}, "mean_interband_ε2_from_800_to_2500_nm": 36}, "ground_state": {"method": "r²SCAN", "program": "dft", "energy_above_hull_meV_per_atom": 114, "magnetic_order": "none"}, "notes_on_the_results": {"notes": ["The free electrons' plasma energy is 5.47 eV (6.1 along c, 6.0 along b and 3.9 perpendicular to the bc plane). The plasmon is given for light polarised in the direction in which the crystal conducts best. With the transitions between bands, the lowest plasmon lies at 12.89 eV, where that polarisation's ε₁ rises through zero and ε₂, with the free electrons' part, is 0.36.", "For light polarised in the direction in which the crystal conducts best, the ε₂ of the transitions between bands is already over 1 at 0.3 eV, the lowest energy that is looked at, so no onset is given. A clear window, in which it stays under 1 just above the plasmon, is looked for only where the plasmon lies under 5 eV.", "At 633 nm, by axis, ε is −17 + 15i at 11° from c, −0.26 + 23i along b and 8.1 + 39i at 11° from a. Depending on the polarisation, the reflectance runs from 56 to 74%, a contrast of 18 points.", "The absorption of a small sphere of it in water has no strong, clear peak between 0.5 and 5 eV, but rises to 107 μm² per μm³ by 5 eV. The sphere's plasmon needs ε₁ near −3.5 and a small ε₂.", "From 0.99 eV to 2.11 eV, ε₁ is negative for one polarisation and positive for another. But to count as hyperbolic it has to be larger in size than ε₂ in both, and no such range is 0.05 eV wide. Within that stretch it comes nearest at 1.52 eV, where ε is −25 + 27i at 10° from c and 14 + 28i nearly perpendicular to the bc plane."]}, "run_times": {"this_property": ["r²SCAN single point with independent-particle optics (8 atoms, 384 k-points, 96-point k-mesh for the optics, 100 bands, k·p interpolation between the k-points): 95 s on 4 vCPUs (AMD EPYC)."]}}